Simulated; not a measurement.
{"property": "binding of a point defect to a dislocation", "host": "GaSb", "host_structure": "zinc-blende", "dislocation": "30° Shockley partial", "burgers_vector": "1/6⟨112⟩, 2.50 Å long", "line": "⟨110⟩", "glide_plane": "{111}", "core": "Sb core", "form": "glide set, with its core atoms paired along the line", "defect": "Sn in place of Ga", "series": ["Substitutes for Ga, and its vacancy, at the 30° Shockley partial (Sb core) in GaSb, by defect", "Sn in place of Ga at the dislocations of GaSb, by dislocation"], "definition": "The defect's energy in the perfect crystal less that at its best place found at the core, each over the same cell without it, so that a positive value means attraction. The defect is defined by the atoms added and removed, and may take any shape. The main value has the Fermi level at the middle of each method's own gap, and on each side the charge that HSE06 makes stable there, among those found. The cores' own bands keep their filling.", "cell": "A periodic cell of 576 atoms, 17.3 Å long along the line, has two straight dislocations of opposite sign, joined by a ribbon of intrinsic stacking fault. Each lies 21 Å from the nearest other, and the cell was strained to cancel its mean stress, except along the line. The two cores are chemically unlike, and can carry opposite charges, which shifts each one's electrostatic potential. One dislocation takes the defect.", "method": "Plane-wave PAW DFT in our DFT code, at 0 K, with no vibrations or spin–orbit coupling. Every run has a cutoff of 330 eV (the middle of its fade, and below the program's default for many elements), with our DFT code's larger frozen core for Sb, and Gaussian smearing of 0.01 eV. r²SCAN relaxed the structures, at its own lattice. The values in HSE06 and a dielectric-dependent r²SCAN hybrid (6.4% exact exchange, which is 1/ε∞ in r²SCAN) are single points on those. Each supercell's energy follows our DFT code's search for lower electronic states, magnetic ones included. The reference is a perfect supercell of 576 atoms with the same length along the line. Forces are under 0.02 eV/Å, at the k-point (¼, ¼, ¼). Charged cells have Kumagai and Oba's correction, with r²SCAN's static permittivity (a mean of 16.8), and the two cells are aligned by the potential at the atoms farthest from the cores. A charge counts only where our own test finds its carriers bound to the defect, and not spread through the cell or along a core. A carrier that only a hybrid's own relaxation would trap is missed.", "search": "At the core the learned potential PET-MAD made 68 relaxations, from unlike sites and from random leaps. At each charge of the main search another learned potential relaxed 48 starts. DFT relaxed 35 structures: the lowest of those and some sites picked for their strain or bonding, and at other charges its own lowest and some with a bond opened, and some for their likeness to the crystal's best. The perfect crystal was searched likewise, with 6 in DFT.", "known_errors": "This kind of calculation missed its small check against measurements. In Si, r²SCAN binds neutral O 44% and neutral B 90% more strongly than measured, and neutral Au 53% more weakly, though measurements average over sites. A weaker check of sites, mostly against images of nitride alloys, passed with 9 of 10: in eight cases in GaN, AlN and diamond (four from one experiment) r²SCAN puts the solute on the observed side of the core, as its size alone would, and in GaN it picks the dislocation that gathers more Al, but not the one that gathers more Mg. Binding energies in other hosts, and the charge levels, are unchecked. In 15 repeats, a cell with 1.8 times the atoms changed r²SCAN's binding by 0.025 eV (3%) on average, and by up to 0.08 eV (20%) for a charged dopant in GaAs. In 5, a longer line changed it by 0.016 eV (1%) on average. In 29 random cases, two searches from different seeds, one twice as wide and neither with exchanges of atoms, gave main values within 0.05 eV in 25. For a vacancy and an interstitial in SiC they differed by 0.6 and 0.7 eV (19 and 66%). In 6 cases the energy at some charge differed by over 0.1 eV, so the other charges and the levels are less sure. On 67 bindings in 14 semiconductors, r²SCAN in VASP differed by 0.024 eV (2%) on average, and at most by 0.18 eV (43%), for Cu in InP. That leaves out five in which VASP ended in another spin state, and those in which it gave no value. In 58 tests of r²SCAN, PBEsol and RPBE on small cells, these settings gave forces within 0.5% of those at 600 eV with the default cores.", "doubts": ["A charged defect's binding here includes the electrostatic potential of a charged line, which depends on the distance to the other core, and in a real crystal on its screening.", "Some of these results are doubtful; see the notes after them."], "charge": {"at_the_core": 1, "in_the_perfect_crystal": 1}, "binding_energy_eV": {"r²SCAN": 0.0, "HSE06": -0.01, "dielectric-dependent r²SCAN hybrid": -0.01}, "agreement": "At least one is within 0.03 eV of zero, so the sign is unsure. They span 0.01 eV, or 150% of their mean size.", "by_charge": {"+1": {"r²SCAN at the core": "4 Sb at 2.83–2.84 Å, 0.0 μB", "r²SCAN in the perfect crystal": "4 Sb at 2.81 Å, 0.0 μB", "binding_eV": {"r²SCAN": 0.0, "HSE06": -0.01}}, "0": {"r²SCAN at the core": "4 Sb at 2.83–2.96 Å, 1.0 μB", "r²SCAN in the perfect crystal": "leaves electrons in a band"}, "−1": {"r²SCAN at the core": "4 Sb at 2.79–2.87 Å, 0.0 μB", "r²SCAN in the perfect crystal": "3 Sb + 3 Ga at 2.83–3.28 Å, 0.0 μB, and metastable, as freeing carriers to a band gains 1.23 eV"}, "−2": {"r²SCAN at the core": "5 Sb at 2.87–3.37 Å, 1.0 μB, but not stable while the clean core is neutral, so the core itself may hold these carriers", "r²SCAN in the perfect crystal": "not calculated"}, "−3": {"r²SCAN at the core": "5 Sb at 2.87–3.21 Å, 0.0 μB, but not stable while the clean core is neutral, so the core itself may hold these carriers", "r²SCAN in the perfect crystal": "not calculated"}}, "charge_levels": {"about": "Transitions between the charges that count, in eV above the perfect crystal's valence edge, so with no shallow, hydrogen-like ones. HSE06 has only the charges that r²SCAN makes stable, or nearly so, in or near its gap, at the core or in the crystal. The core's are given only within the window in which the clean core stays neutral, as judged by the clean array's bands and by opening a bond to trap two carriers.", "r²SCAN": {"crystal's_gap": 0.42, "in_the_perfect_crystal": "none found", "window": [0.09, 0.36], "at_the_core": {"+1/−1": 0.23}, "binding_eV_with_the_Fermi_level_at_the_window's_ends": [0.0, 0.26]}, "HSE06": {"crystal's_gap": 0.78, "in_the_perfect_crystal": "none found", "window": [0.1, 0.65], "at_the_core": {"+1/−1": 0.44}, "binding_eV_with_the_Fermi_level_at_the_window's_ends": [-0.01, 0.41]}}, "by_place": {"about": "r²SCAN's binding at each unlike place that it relaxed, with the charge +1 there and in the perfect crystal. It leaves out 1 where the defect didn't hold that charge or the other dislocation changed, which may be lower.", "columns": ["x from the core's middle (Å)", "y", "the clean site's volume (% over the crystal's)", "nearest atoms", "binding (eV)"], "rows": [[-6.0, -0.1, 0.9, "4 Sb at 2.83–2.84 Å", 0.0], [-8.9, -10.7, 0.1, "4 Sb at 2.81–2.82 Å", -0.01, "between the dislocations"], [0.5, 3.4, 4.0, "4 Sb at 2.79–2.90 Å", -0.01], [-3.3, 3.5, 0.4, "4 Sb at 2.83–2.84 Å", -0.01], [0.5, 3.4, 5.6, "4 Sb at 2.80–2.90 Å", -0.02], [4.4, 3.4, 2.0, "4 Sb at 2.81–2.86 Å", -0.02], [4.4, 3.5, 1.3, "4 Sb at 2.81–2.86 Å", -0.03], [-2.4, 0.0, 7.0, "4 Sb at 2.84–2.86 Å", -0.06], [2.1, -0.1, 7.4, "4 Sb at 2.84–2.86 Å", -0.08], [1.1, -7.4, -2.6, "4 Sb at 2.77–2.81 Å", -0.11], [2.3, -0.1, -0.8, "4 Sb at 2.79–2.83 Å", -0.14]]}, "structures_in_r²SCAN": {"about": "Of the main states. Atoms are given in Å from the guest, with z along the line, and at the core y normal to {111}. The crystal's nearest neighbours are 2.66 Å apart. A Löwdin charge depends on its basis, and suits only a comparison of the two places.", "clean_core": {"period_ang": 8.67, "in_8.67_ang_of_line": {"rings_of_3_4_5_or_7_atoms": {"5": 3}, "atoms_without_their_four_usual_neighbours": {"Sb bonded to 3 Ga and 1 Sb": 2}}, "shortest_and_longest_bonds_ang": {"Ga–Sb": [2.61, 2.76], "Sb–Sb": [2.93, 2.93]}, "least_and_greatest_bond_angle_deg": [92, 123]}, "at_the_core": {"ang_from_the_core's_middle": 6.1, "side": "level with its middle", "clean_site's_Voronoi_volume_percent_over_the_crystal's": 0.9, "clean_site's_neighbours": {"Sb": 4}, "electron's_potential_energy_at_the_clean_site_over_the_far_atoms'_eV": -0.08, "nearest_atoms": "4 Sb at 2.83–2.84 Å", "ang_off_its_site": 0.01, "host_atoms_that_moved_over_0.3_bonds": 0, "Lowdin_charge_e": 0.17, "moment_added_to_the_cell_muB": 0.0, "charge_correction_eV": 0.04, "atoms": ["Sn 0.00 0.00 0.00", "Sb -1.39 -0.96 2.27", "Sb 2.65 -0.98 -0.11", "Sb -1.45 -0.96 -2.24", "Sb 0.18 2.81 0.31", "Ga 3.55 0.04 2.21", "Ga -1.13 3.59 -1.89", "Ga 2.26 -3.65 -0.23", "Ga -0.19 0.05 -4.33", "Ga -3.91 0.02 -2.05", "Ga 3.72 0.02 -2.38", "Ga -1.51 -3.64 2.04", "Ga -0.18 0.04 4.44", "Ga -3.85 0.02 2.24", "Sb -0.26 -4.48 -0.16", "Ga 2.77 3.56 0.37", "Ga -1.12 3.59 2.52", "Ga -1.52 -3.65 -2.31"]}, "in_the_perfect_crystal": {"nearest_atoms": "4 Sb at 2.81 Å", "ang_off_its_site": 0.0, "host_atoms_that_moved_over_0.3_bonds": 0, "Lowdin_charge_e": 0.16, "moment_added_to_the_cell_muB": 0.0, "charge_correction_eV": 0.04, "atoms": ["Sn 0.00 0.00 0.00", "Sb 1.33 -0.94 -2.30", "Sb 1.33 -0.94 2.30", "Sb 0.00 2.81 0.00", "Sb -2.65 -0.94 0.00", "Ga -0.02 0.02 -4.39", "Ga -0.02 0.02 4.39", "Ga -3.79 0.02 -2.21", "Ga 2.56 3.57 0.00", "Ga -1.28 3.57 -2.21", "Ga -2.51 -3.60 0.00", "Ga 1.26 -3.60 -2.17", "Ga -1.28 3.57 2.22", "Ga -3.79 0.02 2.22", "Ga 3.82 0.02 -2.18", "Ga 3.82 0.01 2.18", "Ga 1.26 -3.60 2.18"]}}, "notes_on_the_results": {"doubts": ["The defect is hardly bound or is repelled, so the value is only that of the best place tried, 6 Å from the core's middle, and would tend to zero farther out.", "Our DFT code warned of gap_may_close in HSE06 and the dielectric-dependent r²SCAN hybrid."]}, "run_times": ["r²SCAN relaxation of the host alone in the dipole's cell, with a search for lower electronic states, in our DFT code (576 atoms): 65 s on one H100.", "a search of a defect's sites and shapes, with the learned potential PET-MAD, 2 runs (576 atoms): 155 to 312 s each on 16 vCPUs (AMD EPYC 9755).", "r²SCAN relaxation of the defect in the dipole's cell, with a search for lower electronic states, in our DFT code, 35 runs (576 atoms): 60 to 246 s each on one H100.", "relaxations with a learned potential, and not DFT, 8 runs (576 atoms): 4 to 10 s each on one shared H100.", "r²SCAN relaxation of the host after the guest has left, in the dipole's cell, with a search for lower electronic states, in our DFT code, 6 runs (576 atoms): 61 to 86 s each on one H100.", "HSE06 single point of the defect in the dipole's cell, with a search for lower electronic states, in our DFT code, 3 runs (576 atoms): 142 to 152 s each on one H100.", "HSE06 single point of the host alone in the dipole's cell, with a search for lower electronic states, in our DFT code (576 atoms): 136 s on one H100.", "r²SCAN relaxation of carriers that the clean core traps, in the dipole's cell, with a search for lower electronic states, in our DFT code, 2 runs (576 atoms): 65 to 72 s each on one H100.", "HSE06 single point of carriers that the clean core traps, in the dipole's cell, with a search for lower electronic states, in our DFT code (576 atoms): 144 s on one H100.", "dielectric-dependent r²SCAN hybrid single point of the defect in the dipole's cell, with a search for lower electronic states, in our DFT code (576 atoms): 180 s on one H100.", "dielectric-dependent r²SCAN hybrid single point of the host alone in the dipole's cell, with a search for lower electronic states, in our DFT code (576 atoms): 178 s on one H100.", "r²SCAN relaxation of the host alone in the perfect supercell, with a search for lower electronic states, in our DFT code (576 atoms): 57 s on one H100.", "r²SCAN relaxation of the defect in the perfect supercell, with a search for lower electronic states, in our DFT code, 6 runs (576 atoms): 60 to 162 s each on one H100.", "HSE06 single point of the defect in the perfect supercell, with a search for lower electronic states, in our DFT code (576 atoms): 142 s on one H100.", "HSE06 single point of the host alone in the perfect supercell, with a search for lower electronic states, in our DFT code (576 atoms): 136 s on one H100.", "dielectric-dependent r²SCAN hybrid single point of the defect in the perfect supercell, with a search for lower electronic states, in our DFT code (576 atoms): 169 s on one H100.", "dielectric-dependent r²SCAN hybrid single point of the host alone in the perfect supercell, with a search for lower electronic states, in our DFT code (576 atoms): 161 s on one H100."]}